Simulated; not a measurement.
{"formula": "SrN", "space_group": "C2/m", "property": "magnetic ordering temperature, exchange couplings and magnons", "method": {"name": "r²SCAN linear response, with a classical Monte Carlo", "program": "The DFT code and UppASD 6.0.2", "known_error": "Our tests had too few crystals with such spins to give its error."}, "notes": ["The spins are turned slightly, with all the electrons free to relax, and the energy is mapped on E = −Σ J e·e over pairs of unit vectors, so a positive J favours parallel spins.", "The response is on a k-mesh of 100 points, with 172 empty bands and a smearing of 0.05 eV.", "The Curie–Weiss temperature is much rougher than an ordering temperature, and can have the wrong sign where couplings compete.", "With the same couplings, quantum spins S would have mean-field and Curie–Weiss temperatures (S + 1)/S times as large as these classical ones.", "An element's sites are numbered as they come in the structure.", "The remaining notes are on the crystal's structure and ground state.", "r²SCAN can choose the wrong magnetic order, or give one to a crystal that really has none."], "caution": "Some of these results are doubtful; see the notes after them.", "structure": {"cell": {"a": 13.495, "b": 3.79, "c": 6.704, "beta": 94.39}, "sites": [["Sr", "4i", 0.144, 0, 0.4114], ["Sr", "4i", 0.3459, 0, 0.1121], ["N", "4i", 0.2545, 0, 0.7515], ["N", "4i", 0.4781, 0, 0.4156]], "relaxed_in": "r²SCAN", "starting_structure": "a measured one from the Crystallography Open Database"}, "values": {"neel_temperature_K": null}, "ground_state": {"method": "r²SCAN", "program": "dft", "energy_above_hull_meV_per_atom": 0, "magnetic_order": "antiferromagnetic"}, "notes_on_the_results": {"notes": ["None of the figures below is given as a value, since its spins lie on molecules or small clusters, whose atoms turn together, and the model takes each atom for a spin of its own.", "In this calculation it is an insulator. Its spins are N2 0.84 μB, with what they induce around them.", "The chief couplings in meV, each with the first atom's number of such neighbours and how their spins lie: N2–N2 +202.0 (1 at 1.24 Å, parallel), −6.2 (2 at 3.79 Å, opposed), −8.6 (2 at 3.99 Å, opposed), −1.3 (2 at 6.70 Å, opposed), +1.1 (2 at 7.58 Å, parallel), −0.3 (2 at 7.58 Å, half opposed).", "All of one atom's couplings add up to: N2 +240 meV. In such a sum each counts as positive where it favours this order. The model fades them out between 7 and 14 Å, and each sum is of the faded ones, though the chief couplings are given whole. In the model, parallel spins lie 36 meV per spin above this order, with the structure held.", "In the model this order is stable against every small turn, so no spiral, canting or other order lies lower.", "In a classical Monte Carlo (UppASD) it orders at 112 K, against 930 K in mean field. Its layers or chains are hardly coupled, or their couplings cancel, and a lone layer or chain of such spins never quite orders. So the Monte Carlo's figure is only an estimate: the temperature at which the order spreads across the finite sample that was simulated, or across one of its layers. Whether and where the real crystal orders would depend on its anisotropy and on quantum fluctuations, which are left out. The Curie–Weiss temperature is +654 K.", "Magnons, by UppASD's linear spin-wave theory without anisotropy: their band is 1060 meV wide, and long waves travel at 56 km/s in the fastest direction. The long waves' speed in the slowest direction couldn't be settled.", "The remaining notes are on the crystal's structure and ground state.", "Where a spin is spread over several atoms, as here, the gap in r²SCAN was typically about half of HSE06's in our tests."]}, "run_times": {"this_property": ["r²SCAN single point (16 atoms, 48 k-points, spin-polarised, light settings): 14 s on 16 vCPUs (AMD EPYC).", "r²SCAN single point with exchange couplings (16 atoms, 100 k-points, spin-polarised): 12 min on 16 vCPUs (AMD EPYC).", "UppASD, classical Heisenberg Monte Carlo temperature scan with the model's ground state and spin waves (4 spins and 252 couplings per cell, supercells of some thousands of spins): 37 s on 16 vCPUs (AMD EPYC).", "Together these used 3.4 vCPU-hours."]}}